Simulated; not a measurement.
{"formula": "Ti5In2C3", "space_group": "R-3m", "property": "relaxed structure and formation energy", "method": {"name": "r²SCAN", "program": "dft", "known_error": "On alloys and other crystals with few anions or none in our tests, it missed measured formation enthalpies by 0.05 eV per atom and volumes by 1.5% on average. Its competing phases and elements may have used one too. Put on one zero, their energies agreed within 0.13 meV per atom in nine of ten, but about one magnetic run in fifty ended in another state."}, "notes": ["A learned potential took the relaxation's first steps, and DFT finished it. No distortion of lower symmetry was looked for, except any that an order of spins or orbitals brings, so the crystal may be unstable against one.", "The hull is built from a list of measured and predicted phases of these elements, in the same method. Most of those were relaxed by a learned potential and then loosely by DFT, which in a few left the potential's cell as it was.", "In our tests the cohesive energies of 22 transition metals missed by 0.4 eV per atom on average, and a compound carries its elements' errors in proportion.", "The states at the Fermi level are averaged over about 0.1 eV.", "A label such as Ti1 counts that element's sites, in the structure's order.", "The formation energy is relative to ω-Ti (lower in r²SCAN than its usual form), tetragonal In and graphite.", "Our list of phases has no other structure of this formula, so none was compared."], "values": {"formation_energy_eV_per_atom": -0.849, "energy_above_hull_meV_per_atom": 1, "cohesive_energy_eV_per_atom": 5.96, "band_gap_eV": 0.0, "states_at_fermi_level_per_eV_per_atom": 0.28, "unenhanced_sommerfeld_coefficient_mJ_per_K2_per_mol_of_atoms": 0.67, "density_g_per_cm3": 5.98, "volume_Å3_per_atom": 14.03, "magnetic_order": "none", "dimensions_of_bonding": 3, "is_polar": false, "nearest_neighbours_Å": {"Ti–C": 2.08, "Ti–In": 3.02}, "neighbours": {"Ti1": "6 C at 2.22 Å and 12 Ti (6 at 2.94 and 6 at 3.12 Å) [TiC₆ octahedron]", "Ti2": "3 C at 2.12 Å, 9 Ti (3 at 2.87 and 6 at 3.12 Å) and 3 In at 3.02 Å", "Ti3": "3 C at 2.08 Å, 9 Ti (3 at 2.94 and 6 at 3.12 Å) and 3 In at 3.04 Å", "In": "6 Ti (3 at 3.02 and 3 at 3.04 Å) and 6 In at 3.12 Å [anticuboctahedron]", "C1": "6 Ti at 2.12 Å [CTi₆ octahedron, angles 85 to 95°]", "C2": "6 Ti (3 at 2.08 and 3 at 2.22 Å) [CTi₆ octahedron, angles 86 to 97°]"}, "lowest_mixture_of_other_formulas": [{"formula": "Ti3InC2", "space_group": "P6_3/mmc", "share_of_atoms": 0.6, "formation_energy_eV_per_atom": -0.887, "structure_is_by_analogy": true}, {"formula": "Ti2InC", "space_group": "P6_3/mmc", "share_of_atoms": 0.4, "formation_energy_eV_per_atom": -0.794, "structure_is_from": "the Materials Project"}], "energy_above_that_mixture_meV_per_atom": 1}, "structure": {"cell": {"a": 3.123, "c": 49.832}, "sites": [["Ti", "3a", 0, 0, 0], ["Ti", "6c", 0, 0, 0.189], ["Ti", "6c", 0, 0, 0.2867], ["In", "6c", 0, 0, 0.0957], ["C", "3b", 0, 0, 0.5], ["C", "6c", 0, 0, 0.3593]], "relaxed_in": "r²SCAN", "before_relaxation": {"source": "a calculated one, made by putting other elements into a structure from the Materials Project or the Crystallography Open Database and relaxing it with the learned potential PET-OMat", "space_group": "R-3m", "cell": {"a": 3.137, "c": 49.954}, "sites": [["Ti", "3a", 0, 0, 0], ["Ti", "6c", 0, 0, 0.1889], ["Ti", "6c", 0, 0, 0.2868], ["In", "6c", 0, 0, 0.0956], ["C", "3b", 0, 0, 0.5], ["C", "6c", 0, 0, 0.3591]]}}, "notes_on_the_results": {"notes": ["Through its 6 C, Ti1 shares edges with 12 Ti, and corners with 6 Ti (Ti–C–Ti 174°). Through their 3 C, Ti2 and Ti3 each share edges with 3 Ti, and corners with 9 Ti (Ti–C–Ti 95 to 180°). That count leaves out In.", "The relaxed crystal is itself among the listed phases, one built by analogy with a form of Ti₅Al₂C₃.", "No lower state came from starting with parallel spins.", "Its electrons could fill whole bands, but these overlap the next by at least 1.85 eV."]}, "run_times": {"relaxation_and_ground_state": ["The learned potential PET-MAD, first guess at the structure, which DFT may not use (10 atoms): 9 s on 4 vCPUs (Intel Xeon).", "r²SCAN single point, 5 runs (10 atoms): from 9 s (242 k-points, light settings) to 15 s (625 k-points) on 4 vCPUs (AMD EPYC), summing to 61 s.", "r²SCAN relaxation (10 atoms, 361 k-points, 5 steps): 9 s on 16 vCPUs (AMD EPYC).", "r²SCAN single point with band energies (10 atoms, 361 k-points, bands at 179 k-points): 12 s on 16 vCPUs (AMD EPYC).", "Together these used 10 vCPU-minutes."]}}